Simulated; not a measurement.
{"formula": "CoRh6Ir5", "space_group": "Immm", "property": "orbital make-up of the electronic states", "method": {"name": "r²SCAN, with Löwdin's projections of the states", "program": "our DFT code", "known_error": "In our tests on 61 crystals, our DFT code and VASP agreed within 0.05 eV on a centre and 1 point on a share nine times in ten, but another choice of orbitals often changes a share by 10 to 60% of itself, and typically moves a centre by 0.1 eV, or by 0.3 for an early metal's d and 0.7 for a metal's p."}, "notes": ["Our DFT code projects the states on free atoms' orbitals, made orthogonal by Löwdin's method, and our own script averages over energy, so counts and shares are approximate.", "A shell's centre is the mean energy of the middle 80% of its filled states, over all its element's atoms, and its marks are the means around their 10% and 90% points. Its count includes its share of the bonds, so a formally empty shell has one too.", "Energies are from the Fermi level, and states are counted down to −12 eV. A shell may have gaps between its marks, so its centre is a mean and needn't be a level. Weight in a distant band can pull a mark far out, and the centre too.", "Densities of states are of both spins, and are converged to about 5%, except beside narrow peaks and in dips. Those at the Fermi level are averaged over about 0.1 eV, so beside a steep edge they take in its tail.", "The rest of the states lies in shells that aren't named, such as most elements' outer s, or in no orbital, as between the atoms. Most metals' empty p shells aren't projected on, so their neighbours' counts and shares take in part of that weight.", "These states are calculated without spin–orbit coupling, which would split Ir 5d.", "The remaining notes are on the crystal's structure and ground state.", "r²SCAN puts the magnetic metals Cr, Fe and Co too low in energy beside many of their compounds, so one that has been made can seem unstable, most of all where that element is among its competing phases.", "r²SCAN can give a metal moments that are too large, or that the real one lacks, and can choose the wrong order."], "values": {"filled_shells": {"Co 3d": {"electrons_per_atom": 7.6, "centre_eV": -2.79, "lower_mark_eV": -5.0, "upper_mark_eV": -0.6}, "Rh 4d": {"electrons_per_atom": 8.2, "centre_eV": -3.35, "lower_mark_eV": -6.1, "upper_mark_eV": -0.9}, "Ir 5d": {"electrons_per_atom": 7.8, "centre_eV": -3.71, "lower_mark_eV": -6.3, "upper_mark_eV": -0.8}}, "states_at_the_fermi_level_per_eV_per_atom": 1.06, "mean_states_per_eV_per_atom_in_ranges_from_the_fermi_level": {"−1.5 to 0 eV": 1.1, "−0.3 to 0 eV": 0.97, "0 to 0.3 eV": 1.13, "0 to 1.5 eV": 1.09}, "shares_at_the_fermi_level_percent": {"Rh 4d": 44, "Ir 5d": 42, "Co 3d": 9, "the rest": 5}, "states_at_the_fermi_level_per_eV_per_atom_of_its_element": {"Co 3d": 1.16, "Rh 4d": 0.94, "Ir 5d": 1.06}}, "structure": {"cell": {"a": 3.794, "b": 7.633, "c": 11.381}, "sites": [["Co", "2a", 0, 0, 0], ["Rh", "4h", 0, 0.2514, 0.5], ["Rh", "8l", 0, 0.2485, 0.1653], ["Ir", "2d", 0.5, 0, 0.5], ["Ir", "4i", 0, 0, 0.3312], ["Ir", "4j", 0.5, 0, 0.1647]], "relaxed_in": "r²SCAN", "starting_structure": "a calculated one from the Alexandria database"}, "ground_state": {"method": "r²SCAN", "program": "our DFT code", "energy_above_hull_meV_per_atom": 25, "magnetic_order": "antiferromagnetic"}, "notes_on_the_results": {"notes": ["Within 1.5 eV of the Fermi level the density of states, per eV and atom and averaged over about 0.1 eV, is highest (1.57) at +0.60 eV. Within 1.5 eV of the Fermi level it is lowest (0.29) at the upper end of that range."]}, "run_times": {"this_property": ["Our DFT code, r²SCAN single point with density of states (24 atoms, 135 k-points, 918-point k-mesh for the density of states, spin-polarised): 4.1 min on 16 vCPUs (Intel Xeon)."]}}